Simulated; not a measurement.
{"formula": "Ca2MgAg", "space_group": "Amm2", "property": "relaxed structure and formation energy", "method": {"name": "r²SCAN", "program": "dft", "known_error": "On alloys and other crystals with few anions or none in our tests, it missed measured formation enthalpies by 0.05 eV per atom and volumes by 1.5% on average. Its competing phases and elements may have used any of our builds. Put on one zero, their energies agreed within 0.13 meV per atom in nine of ten, but about one magnetic run in fifty ended in another state."}, "notes": ["A learned potential took the relaxation's first steps, and DFT finished it. No distortion of lower symmetry was looked for, except any that an order of spins or orbitals brings, so the crystal may be unstable against one.", "The hull is built from a list of measured and predicted phases of these elements, in the same method. Most of those were relaxed by a learned potential and then loosely by DFT, which in a few left the potential's cell as it was.", "In our tests the cohesive energies of 22 transition metals missed by 0.4 eV per atom on average, and a compound carries its elements' errors in proportion.", "The states at the Fermi level are averaged over about 0.1 eV.", "A label such as Ca1 counts that element's sites, in the structure's order.", "The formation energy is relative to fcc Ca, hcp Mg and fcc Ag.", "Our list of phases has no other structure of this formula, so none was compared."], "structure": {"cell": {"a": 4.653, "b": 4.268, "c": 11.999}, "sites": [["Ca", "2a", 0, 0, 0], ["Ca", "2b", 0.5, 0, 0.2993], ["Mg", "2a", 0, 0, 0.7107], ["Ag", "2b", 0.5, 0, 0.5799]], "relaxed_in": "r²SCAN", "before_relaxation": {"source": "a calculated one from the Open Quantum Materials Database", "space_group": "Amm2", "cell": {"a": 4.68, "b": 4.228, "c": 11.876}, "sites": [["Ca", "2a", 0, 0, 0], ["Ca", "2b", 0.5, 0, 0.2995], ["Mg", "2a", 0, 0, 0.7137], ["Ag", "2b", 0.5, 0, 0.5777]]}}, "values": {"formation_energy_eV_per_atom": -0.144, "energy_above_hull_meV_per_atom": 74, "cohesive_energy_eV_per_atom": 2.33, "band_gap_eV": 0.0, "states_at_fermi_level_per_eV_per_atom": 0.7, "unenhanced_sommerfeld_coefficient_mJ_per_K2_per_mol_of_atoms": 1.66, "density_g_per_cm3": 2.96, "volume_Å3_per_atom": 29.78, "magnetic_order": "none", "dimensions_of_bonding": 3, "is_polar": true, "nearest_neighbours_Å": {"Mg–Ag": 2.81, "Ca–Ag": 3.3, "Ca–Mg": 3.31}, "neighbours": {"Ca1": "4 Ag at 3.30 Å, 3 Mg (2 at 3.31 and 1 at 3.47 Å) and 4 Ca at 3.97 Å", "Ca2": "4 Mg at 3.33 Å, 3 Ag (1 at 3.37 and 2 at 3.39 Å) and 4 Ca at 3.97 Å", "Mg": "2 Ag at 2.81 Å (112° apart) and 7 Ca (2 at 3.31, 4 at 3.33 and 1 at 3.47 Å)", "Ag": "2 Mg at 2.81 Å (112° apart) and 7 Ca (4 at 3.30, 1 at 3.37 and 2 at 3.39 Å)"}, "lowest_mixture_of_other_formulas": [{"formula": "Ca5Ag3", "space_group": "I4/mcm", "share_of_atoms": 0.571, "formation_energy_eV_per_atom": -0.257, "structure_is_from": "the Materials Project"}, {"formula": "CaMg2", "space_group": "P6_3/mmc", "share_of_atoms": 0.321, "formation_energy_eV_per_atom": -0.131, "structure_is_from": "the Materials Project"}, {"formula": "CaMgAg", "space_group": "Pnma", "share_of_atoms": 0.107, "formation_energy_eV_per_atom": -0.267, "structure_is_from": "OQMD"}], "energy_above_that_mixture_meV_per_atom": 74}, "notes_on_the_results": {"notes": ["No lower state came from starting with parallel or opposed spins. The first, coarse run had moments, which died in the relaxation."]}, "run_times": {"relaxation_and_ground_state": ["The learned potential PET-MAD, first guess at the structure, which DFT may not use (4 atoms): 14 s on 4 vCPUs (Intel Xeon).", "r²SCAN single point, 9 runs: from 9 s (4 atoms, 270 k-points, light settings) to 67 s (8 atoms, 144 k-points, spin-polarised, light settings) on 4 vCPUs (Intel Xeon), summing to 4.1 min.", "r²SCAN single point (8 atoms, 144 k-points, spin-polarised, light settings): 27 s on 16 vCPUs (Intel Xeon).", "r²SCAN relaxation, 2 runs (4 atoms): 21 s (1,920 k-points, 5 steps) and 35 s (324 k-points, spin-polarised, 7 steps) on 16 vCPUs.", "r²SCAN single point with band energies (4 atoms, 420 k-points, bands at 304 k-points): 23 s on 4 vCPUs (Intel Xeon).", "Together these used 41 vCPU-minutes."]}}